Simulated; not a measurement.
{"formula": "NaLi2BP2O8", "space_group": "P-1", "property": "effective masses", "method": {"name": "r²SCAN without spin–orbit coupling or phonons, as the bare bands' conductivity masses, averaged over each edge's carriers at 300 K", "program": "The DFT code and BoltzTraP2 26.3.1", "known_error": "We have no test on bands as narrow as its holes', whose masses depend strongly on the functional, and whose real carriers often hop as small polarons, while in our tests the electrons' masses of 12 semiconductors were 8% off HSE06's."}, "notes": ["A carrier's mass is the harmonic mean over directions.", "The distance to the next band is the least at one k-point, among the states within 0.1 eV of the edge.", "The remaining notes are on the crystal's structure and ground state.", "The gap in r²SCAN is typically 20 to 30% too narrow, by our tests."], "values": {"electron_mass_mₑ": 0.58, "electron_masses_by_direction_mₑ": {"at 21° from c": 0.56, "at 5° from a": 0.58, "at 13° from the normal to the ac plane": 0.6}, "electron_density_of_states_mass_mₑ": 0.58, "effective_density_of_conduction_states_at_300_K_per_cm3": 1.1e+19, "conduction_bottom_at": "Γ", "distance_to_the_next_conduction_band_eV": 1.94, "hole_mass_mₑ": 4.8, "hole_masses_by_direction_mₑ": {"at 9° from a": 2.6, "at 10° from the normal to the ab plane": 5.4, "at 4° from b": 16}, "hole_density_of_states_mass_mₑ": 5.1, "effective_density_of_valence_states_at_300_K_per_cm3": 2.9e+20, "valence_top_at": "Γ", "distance_to_the_next_valence_band_eV": 0.0}, "structure": {"cell": {"a": 5.422, "b": 7.381, "c": 7.983, "alpha": 76.73, "beta": 70.82, "gamma": 87.43}, "sites": [["Na", "2i", 0.2458, 0.1185, 0.2435], ["Li", "2i", 0.1905, 0.4984, 0.3575], ["Li", "2i", 0.3563, 0.4683, 0.9038], ["B", "2i", 0.2489, 0.0469, 0.7339], ["P", "2i", 0.1224, 0.7731, 0.0465], ["P", "2i", 0.3543, 0.7502, 0.5542], ["O", "2i", 0.0034, 0.8622, 0.2163], ["O", "2i", 0.0867, 0.2865, 0.0161], ["O", "2i", 0.1437, 0.6243, 0.555], ["O", "2i", 0.2243, 0.9348, 0.6074], ["O", "2i", 0.3001, 0.6213, 0.0961], ["O", "2i", 0.3032, 0.9322, 0.8935], ["O", "2i", 0.4672, 0.1827, 0.649], ["O", "2i", 0.487, 0.3347, 0.3243]], "relaxed_in": "r²SCAN", "starting_structure": "a measured one from the Crystallography Open Database"}, "ground_state": {"method": "r²SCAN", "program": "dft", "energy_above_hull_meV_per_atom": 0, "magnetic_order": "none"}, "run_times": {"this_property": ["r²SCAN single point with band energies, 5 runs (28 atoms, 45 k-points): from 18 s (bands at 101 k-points) to 34 s (bands at 285 k-points) on 16 vCPUs, summing to 2.0 min.", "BoltzTraP2, band interpolation and Boltzmann transport (28 atoms, 7 bands, 621 irreducible k-points): 11 s on 4 vCPUs (AMD EPYC).", "Together these used 32 vCPU-minutes."]}}